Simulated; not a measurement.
{"series": "Competing phases: rutile TiO₂ with 2 Al for Ti and 2 M for Ti in 8 formula units, in the lowest arrangement found, stress-free", "what_changes": "M", "about": "These values are gathered from the members' own records, and the series may have further members that aren't given here. A pair of members is compared in the methods that have both. The methods disagree on it if two put it in opposite orders, each by more than any stated margin, and it's otherwise too close to tell if one is within that margin. Signs are counted likewise. A percentage is null where the mean size is within the margin. Agreement between methods doesn't show that they're right.", "quantities": [{"quantity": "the anatase phase's energy over the rutile one's, in meV per formula unit", "methods_and_checks": ["DFT in VASP at 0 K, in small ordered cells, from structures that the learned potential PET-MAD proposed. Each functional has its own relaxations, but for HSE06, which is on the r²SCAN+rVV10 structures. Of the checks against measurements that bear on such cells, r²SCAN+rVV10 passed none and missed 1, as the members' records say. A doped cell is one arrangement in one shape of cell, either of which can decide the sign of a change. Every method here puts undoped anatase, brookite and α-PbO₂-type TiO₂ below rutile, though all three are measured to lie above it."], "members": [{"member": "Sb", "note": "As the cell repeats, its added Al and Sb atoms form an endless network of sites under 4.7 Å apart.", "r²SCAN+rVV10": 143.3, "PBEsol": 81.6, "LDA": 116.9, "HSE06": 61.6}, {"member": "Ta", "note": "As the cell repeats, its added Al and Ta atoms form an endless network of sites under 4.7 Å apart.", "r²SCAN+rVV10": 8.2, "PBEsol": -47.2, "LDA": -17.6, "HSE06": -75.9}], "agreement": {"margin": 1.5, "all methods": {"on_each_member's_sign": {"agree": 1, "disagree": 1}, "on_each_pair's_order": {"agree": 1, "disagree": 0}}, "PBEsol against r²SCAN+rVV10": {"on_each_member's_sign": {"agree": 1, "disagree": 1}, "on_each_pair's_order": {"agree": 1, "disagree": 0}, "mean_difference": -58.6, "mean_absolute_difference_as_percent_of_the_mean_size": 77.3, "mean_absolute_difference_in_changes_between_members_as_percent_of_their_mean_size": 4.7}, "LDA against r²SCAN+rVV10": {"on_each_member's_sign": {"agree": 1, "disagree": 1}, "on_each_pair's_order": {"agree": 1, "disagree": 0}, "mean_difference": -26.1, "mean_absolute_difference_as_percent_of_the_mean_size": 34.5, "mean_absolute_difference_in_changes_between_members_as_percent_of_their_mean_size": 0.4}, "HSE06 against r²SCAN+rVV10": {"on_each_member's_sign": {"agree": 1, "disagree": 1}, "on_each_pair's_order": {"agree": 1, "disagree": 0}, "mean_difference": -82.9, "mean_absolute_difference_as_percent_of_the_mean_size": 109.4, "mean_absolute_difference_in_changes_between_members_as_percent_of_their_mean_size": 1.8}}}, {"quantity": "the α-PbO₂-type phase's energy over the rutile one's, in meV per formula unit", "methods_and_checks": ["DFT in VASP at 0 K, in small ordered cells, from structures that the learned potential PET-MAD proposed. Each functional has its own relaxations, but for HSE06, which is on the r²SCAN+rVV10 structures. Of the checks against measurements that bear on such cells, r²SCAN+rVV10 passed none and missed 1, as the members' records say. A doped cell is one arrangement in one shape of cell, either of which can decide the sign of a change. Every method here puts undoped anatase, brookite and α-PbO₂-type TiO₂ below rutile, though all three are measured to lie above it."], "members": [{"member": "Sb", "note": "As the cell repeats, its added Al and Sb atoms form an endless network of sites under 4.7 Å apart.", "r²SCAN+rVV10": 36.1, "PBEsol": 37.8, "LDA": 29.5, "HSE06": 57.2}, {"member": "Ta", "note": "As the cell repeats, its added Al and Ta atoms form an endless network of sites under 4.7 Å apart.", "r²SCAN+rVV10": -61.4, "PBEsol": -55.5, "LDA": -67.8, "HSE06": -37.6}], "agreement": {"margin": 1.5, "all methods": {"on_each_member's_sign": {"agree": 2, "disagree": 0}, "on_each_pair's_order": {"agree": 1, "disagree": 0}}, "PBEsol against r²SCAN+rVV10": {"on_each_member's_sign": {"agree": 2, "disagree": 0}, "on_each_pair's_order": {"agree": 1, "disagree": 0}, "mean_difference": 3.8, "mean_absolute_difference_as_percent_of_the_mean_size": 7.8, "mean_absolute_difference_in_changes_between_members_as_percent_of_their_mean_size": 4.3}, "LDA against r²SCAN+rVV10": {"on_each_member's_sign": {"agree": 2, "disagree": 0}, "on_each_pair's_order": {"agree": 1, "disagree": 0}, "mean_difference": -6.5, "mean_absolute_difference_as_percent_of_the_mean_size": 13.3, "mean_absolute_difference_in_changes_between_members_as_percent_of_their_mean_size": 0.2}, "HSE06 against r²SCAN+rVV10": {"on_each_member's_sign": {"agree": 2, "disagree": 0}, "on_each_pair's_order": {"agree": 1, "disagree": 0}, "mean_difference": 22.4, "mean_absolute_difference_as_percent_of_the_mean_size": 46.1, "mean_absolute_difference_in_changes_between_members_as_percent_of_their_mean_size": 2.8}}}, {"quantity": "the brookite phase's energy over the rutile one's, in meV per formula unit", "methods_and_checks": ["DFT in VASP at 0 K, in small ordered cells, from structures that the learned potential PET-MAD proposed. Each functional has its own relaxations, but for HSE06, which is on the r²SCAN+rVV10 structures. Of the checks against measurements that bear on such cells, r²SCAN+rVV10 passed none and missed 1, as the members' records say. A doped cell is one arrangement in one shape of cell, either of which can decide the sign of a change. Every method here puts undoped anatase, brookite and α-PbO₂-type TiO₂ below rutile, though all three are measured to lie above it."], "members": [{"member": "Sb", "note": "As the cell repeats, its added Al and Sb atoms form an endless network of sites under 4.7 Å apart.", "r²SCAN+rVV10": 93.8, "PBEsol": 69.3, "LDA": 81.5, "HSE06": 69.8}, {"member": "Ta", "note": "As the cell repeats, its added Al and Ta atoms form an endless network of sites under 4.7 Å apart.", "r²SCAN+rVV10": -18.1, "PBEsol": -41.1, "LDA": -32.7, "HSE06": -41.1}], "agreement": {"margin": 1.5, "all methods": {"on_each_member's_sign": {"agree": 2, "disagree": 0}, "on_each_pair's_order": {"agree": 1, "disagree": 0}}, "PBEsol against r²SCAN+rVV10": {"on_each_member's_sign": {"agree": 2, "disagree": 0}, "on_each_pair's_order": {"agree": 1, "disagree": 0}, "mean_difference": -23.8, "mean_absolute_difference_as_percent_of_the_mean_size": 42.4, "mean_absolute_difference_in_changes_between_members_as_percent_of_their_mean_size": 1.3}, "LDA against r²SCAN+rVV10": {"on_each_member's_sign": {"agree": 2, "disagree": 0}, "on_each_pair's_order": {"agree": 1, "disagree": 0}, "mean_difference": -13.4, "mean_absolute_difference_as_percent_of_the_mean_size": 24.0, "mean_absolute_difference_in_changes_between_members_as_percent_of_their_mean_size": 2.1}, "HSE06 against r²SCAN+rVV10": {"on_each_member's_sign": {"agree": 2, "disagree": 0}, "on_each_pair's_order": {"agree": 1, "disagree": 0}, "mean_difference": -23.5, "mean_absolute_difference_as_percent_of_the_mean_size": 42.0, "mean_absolute_difference_in_changes_between_members_as_percent_of_their_mean_size": 0.9}}}]}